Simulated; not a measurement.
{"formula": "NaCdGaF6", "space_group": "P-31c", "property": "electric field gradients and quadrupole couplings", "method": {"name": "r²SCAN", "program": "dft", "known_error": "In our tests on 74 crystals, 83 quadrupole couplings of various elements lay typically 10% from the measured ones, and within 25% four times in five, though small ones can be far off."}, "notes": ["The gradients are for atoms at rest. Vzz is the tensor's principal value of largest size. A coupling is the size of eQVzz/h, for the isotope's tabulated quadrupole moment Q (Stone, IAEA, INDC(NDS)-0833, 2021).", "The remaining notes are on the crystal's structure and ground state.", "The gap of a halide in r²SCAN is typically 25 to 35% too narrow, by our tests."], "structure": {"cell": {"a": 5.397, "c": 9.189}, "sites": [["Na", "2c", "1/3", "2/3", 0.25], ["Cd", "2b", 0, 0, 0], ["Ga", "2d", "2/3", "1/3", 0.25], ["F", "12i", 0.0481, 0.3712, 0.6336]], "relaxed_in": "r²SCAN", "starting_structure": "a calculated one from the Alexandria database"}, "values": {"sites": {"Na": {"Vzz_1e21_V_per_m2": 0.63, "asymmetry": 0.0, "isotope": "23Na", "quadrupole_coupling_size_MHz": 1.58, "highest_NQR_line_MHz": 0.789}, "Cd": {"Vzz_1e21_V_per_m2": 1.92, "asymmetry": 0.0}, "Ga": {"Vzz_1e21_V_per_m2": 0.55, "asymmetry": 0.0, "Vzz_axis": "along c", "isotope": "69Ga", "quadrupole_coupling_size_MHz": 2.27, "highest_NQR_line_MHz": 1.14}, "F": {"Vzz_1e21_V_per_m2": 10.6, "asymmetry": 0.39}}}, "ground_state": {"method": "r²SCAN", "program": "dft", "energy_above_hull_meV_per_atom": 12, "magnetic_order": "none"}, "notes_on_the_results": {"notes": ["By Löwdin's projections, Ga's p orbital along the axis of Vzz holds 0.36 electrons, and the two across it 0.38 each on average. These counts move charge from anions to cations, so they compare only between sites with like neighbours, and to about 0.03 electron. In our tests an imbalance of under 0.2 electron followed the gradient poorly."]}, "run_times": {"this_property": ["r²SCAN single point with electric field gradients (18 atoms, 196 k-points): 20 s on 4 vCPUs (Intel Xeon).", "r²SCAN single point (18 atoms, 196 k-points): 26 s on 4 vCPUs (Intel Xeon).", "Together these used 3.1 vCPU-minutes."]}}